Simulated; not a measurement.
{"formula": "Ba3SrY8Cu4O20", "space_group": "Pm", "property": "effective masses", "method": {"name": "r²SCAN without spin–orbit coupling or phonons, as the bare bands' conductivity masses, averaged over each edge's carriers at 300 K", "program": "The DFT code and BoltzTraP2 26.3.1"}, "notes": ["A carrier's mass is the harmonic mean over directions.", "The distance to the next band is the least at one k-point, among the states within 0.1 eV of the edge.", "A density-of-states mass is that of one band with both spins which would hold as many carriers.", "The moments are held in their order, which a real crystal may have lost at 300 K. Another order, even of nearly the same energy, can halve or double a heavy mass.", "Values are capped at 50 mₑ. A heavier mass is only rough, and the interpolation's noise can make it far too light.", "Coordinates of k are in the reciprocal axes of the conventional cell.", "The remaining notes are on the crystal's structure and ground state.", "r²SCAN can choose the wrong magnetic order, or give one to a crystal that really has none."], "caution": "Some of these results are doubtful; see the notes after them.", "values": {"electron_mass_mₑ": 10, "electron_masses_by_direction_mₑ": {"along b": 4.5, "along c": 16, "along a": "over 50"}, "electron_density_of_states_mass_mₑ": 6.5, "effective_density_of_conduction_states_at_300_K_per_cm3": 4.2e+20, "conduction_bottom_at": "zone-boundary point k = (0.5, 0.5, −0.5)", "distance_to_the_next_conduction_band_of_its_spin_eV": 0.0, "distance_to_the_conduction_bottom_of_the_other_spin_eV": 0.07, "hole_mass_mₑ": 4.6, "hole_masses_by_direction_mₑ": {"along b": 1.9, "along c": 7.3, "along a": "over 50"}, "hole_density_of_states_mass_mₑ": 5.8, "effective_density_of_valence_states_at_300_K_per_cm3": 3.5e+20, "valence_top_at": "zone-boundary point k = (0.5, 0, −0.5)", "distance_to_the_next_valence_band_of_its_spin_eV": 0.01, "distance_to_the_valence_top_of_the_other_spin_eV": 0.01}, "structure": {"cell": {"a": 7.142, "b": 5.646, "c": 12.116, "beta": 90.08}, "sites": [["Ba", "1a", 0, 0, 0], ["Ba", "1a", 0.364, 0, 0.5012], ["Ba", "1b", 0.5005, 0.5, 0.3114], ["Sr", "1b", 0.8535, 0.5, 0.8143], ["Y", "1a", 0.5371, 0, 0.832], ["Y", "1a", 0.5465, 0, 0.1175], ["Y", "1a", 0.8184, 0, 0.6199], ["Y", "1a", 0.828, 0, 0.3321], ["Y", "1b", 0.0347, 0.5, 0.481], ["Y", "1b", 0.0457, 0.5, 0.1927], ["Y", "1b", 0.3159, 0.5, 0.6952], ["Y", "1b", 0.3265, 0.5, 0.9791], ["Cu", "1a", 0.148, 0, 0.7465], ["Cu", "1a", 0.2148, 0, 0.2448], ["Cu", "1b", 0.6506, 0.5, 0.5688], ["Cu", "1b", 0.7155, 0.5, 0.0659], ["O", "1a", 0.5124, 0, 0.3057], ["O", "1a", 0.8528, 0, 0.8076], ["O", "1b", 0.0084, 0.5, 1.0005], ["O", "1b", 0.3503, 0.5, 0.5073], ["O", "2c", 0.0752, 0.2469, 0.6358], ["O", "2c", 0.0966, 0.2432, 0.3383], ["O", "2c", 0.2684, 0.242, 0.8387], ["O", "2c", 0.2857, 0.2454, 0.1329], ["O", "2c", 0.5821, 0.2582, 0.6814], ["O", "2c", 0.5981, 0.2584, 0.9724], ["O", "2c", 0.7663, 0.257, 0.474], ["O", "2c", 0.7864, 0.255, 0.178]], "relaxed_in": "r²SCAN", "starting_structure": "a calculated one from the Materials Project"}, "ground_state": {"method": "r²SCAN", "program": "dft", "energy_above_hull_meV_per_atom": 11, "magnetic_order": "ferrimagnetic"}, "notes_on_the_results": {"notes": ["Electrons, whose edge lies at the zone-boundary point k = (0.5, 0.5, −0.5): 4.45 mₑ along b, 15.7 along c and 4900 along a, with a harmonic mean of 10.4. Their density-of-states mass, that of one band with both spins which would hold as many carriers as all their valleys do, is 6.54 mₑ. At the edge's own wavevector, the next band of its spin lies 0.07 eV higher. Among the states within 0.1 eV of the edge, that vertical distance falls to zero. The other spin's edge lies about 0.07 eV higher.", "Holes, whose edge lies at the zone-boundary point k = (0.5, 0, −0.5): 1.93 mₑ along b, 7.26 along c and 320 along a, with a harmonic mean of 4.55. Their density-of-states mass, that of one band with both spins which would hold as many carriers as all their valleys do, is 5.83 mₑ. At the edge's own wavevector, the next band of its spin lies 0.02 eV lower. Among the states within 0.1 eV of the edge, that vertical distance falls to about 0.01 eV. The other spin's edge lies about 0.01 eV lower.", "HSE06 puts the conduction bottom at zone-boundary point k = (0, 0.5, 0.5), so the electrons' masses may differ from these.", "HSE06 puts the valence top at zone-boundary point k = (0, 0, 0.5), so the holes' masses may differ from these.", "The gap of these bands, 1.47 eV, is well under HSE06's, 3.59, but HSE06 can overstate the gaps of such compounds, so either may be the nearer.", "The remaining notes are on the crystal's structure and ground state.", "Its opposed Cu moments are equal, as in an antiferromagnet, and it counts as ferrimagnetic only because no symmetry relates their sites.", "Without a U, the gap in r²SCAN of a compound with moments on an open d shell can be several times too narrow."], "on_the_method": {"known_error": "We have no test on magnets or on bands as narrow as its electrons' and holes', whose masses depend strongly on the functional, and whose real carriers often hop as small polarons."}}, "run_times": {"this_property": ["r²SCAN single point with band energies, 8 runs (36 atoms, 80 k-points, spin-polarised): from 66 s (bands at 1 k-point) to 5.3 min (bands at 160 k-points) on 16 vCPUs (AMD EPYC), summing to 28 min.", "BoltzTraP2, band interpolation and Boltzmann transport (36 atoms, 12 bands, 368 irreducible k-points): 6 s on 4 vCPUs (AMD EPYC).", "Together these used 7.6 vCPU-hours."]}}